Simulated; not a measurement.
{"formula": "NiPuF6", "space_group": "R-3", "property": "Bader charges", "method": {"name": "r²SCAN+U (U = 2.4 eV on Ni and 1 eV on Pu), with Bader's analysis of the density", "program": "our DFT code", "known_error": "In our tests on over 100 crystals, our DFT code's and VASP's mean charges of an element differed by 0.01 e in the median, and by about 0.3 e at most, in perchlorates, where our DFT code's match a calculation with all the electrons."}, "notes": ["A Bader charge is not an oxidation state: in a salt it's usually smaller, and in an alloy it also counts how the atoms share the space.", "Our own script averages the atoms' charges, and gives any maximum of the density on a bond between two like atoms of a non-metal or metalloid to those atoms.", "The values leave out spin–orbit coupling.", "The remaining notes are on the crystal's structure and ground state.", "In our tests on five chlorides and bromides, the gap in r²SCAN with a U was up to 1.5 eV too narrow. We have tested no fluoride, whose gap may be several eV too narrow.", "r²SCAN+U can choose the wrong magnetic order, or give one to a crystal that really has none."], "caution": "The crystal's structure or ground state is in some doubt; see the notes after the results.", "values": {"mean_charges_e": {"Ni": 1.54, "Pu": 2.8, "F": -0.72}, "mean_basin_volumes_Å3": {"Ni": 8.7, "Pu": 16.4, "F": 15.4}}, "structure": {"cell": {"a": 5.201, "c": 15.064}, "sites": [["Ni", "3a", 0, 0, 0], ["Pu", "3b", 0, 0, 0.5], ["F", "18f", 0.0145, 0.3703, 0.7456]], "relaxed_in": "r²SCAN+U (U = 2.4 eV on Ni and 1 eV on Pu)", "starting_structure": "a calculated one from the Alexandria database"}, "ground_state": {"method": "r²SCAN+U", "program": "our DFT code", "energy_above_hull_meV_per_atom": 61, "magnetic_order": "ferrimagnetic"}, "notes_on_the_results": {"notes": ["The remaining notes are on the crystal's structure and ground state.", "The ground state's moments on plutonium are the spins alone, without the orbital moments that spin–orbit coupling brings. The real moments on plutonium, and their order, may be quite different, or they may vanish."]}, "run_times": {"this_property": ["Our DFT code, r²SCAN+U single point with Bader charges (8 atoms, 400 k-points, spin-polarised): 2.4 min on 4 vCPUs (Intel Xeon)."]}}